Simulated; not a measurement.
{"formula": "HgZn3Te4", "space_group": "Pmn2_1", "property": "surface energy and band edges", "of": {"face": "(1 1 0)", "termination": "HgTe, with ZnTe at 0.46 Å beneath it as cut"}, "method": {"name": "r²SCAN+rVV10 on a slab, with HSE06 for the band edges that are marked so", "program": "dft", "known_error": "In our tests on ten faces, ionisation energies were on average 0.4 eV off in HSE06 and 0.8 in r²SCAN, and up to 1.1 and 1.7 too low (MgO), and seven faces' affinities 0.3 and 0.4 eV off on average, and up to 0.9 and 1.2; the surface energy is untested."}, "notes": ["The cut breaks 4.8 Zn–Te (2.63 to 2.64 Å) and 2.4 Hg–Te (2.82 Å) bonds per nm², for the two new faces together.", "The slab is bare and stoichiometric. A learned potential (PET-OMat) chose its cut and starting positions, from which r²SCAN+rVV10 relaxed it, with its middle held. A reconstruction may have been missed.", "The remaining notes are on the crystal's structure and ground state.", "Without spin–orbit coupling, a narrow gap in r²SCAN+rVV10 of a compound of Sb, Te, Hg or Tl can be too wide as well as too narrow.", "With spin–orbit coupling a gap in r²SCAN+rVV10 is usually too narrow, so it needn't be nearer the real one than the gap without."], "values": {"surface_energy_J_per_m2": 0.35, "ionisation_energy_eV": 5.2, "electron_affinity_eV": 4.01, "ionisation_energy_hse06_eV": 5.44, "electron_affinity_hse06_eV": 3.79, "gap_at_face_eV": 1.18, "tensile_surface_stress_averaged_over_directions_N_per_m": 0.1, "outer_atoms_move_out_from_slab_middle_A": {"Te": 0.11, "Hg": -0.61}}, "structure": {"cell": {"a": 8.719, "b": 7.549, "c": 7.193}, "sites": [["Hg", "2a", 0, 0.1658, 0], ["Zn", "2a", 0, 0.8273, 0.4953], ["Zn", "4b", 0.2496, 0.335, 0.4935], ["Te", "2a", 0, 0.1617, 0.3906], ["Te", "2a", 0, 0.8155, 0.8617], ["Te", "4b", 0.2388, 0.6594, 0.3604]], "relaxed_in": "r²SCAN+rVV10", "starting_structure": "a calculated one from the Alexandria database", "slab": {"atoms": 48, "thickness_A": 17.1, "surface_cell": {"a": 7.19, "b": 11.53, "gamma": 90.0}}}, "ground_state": {"method": "r²SCAN+rVV10", "program": "dft", "energy_above_hull_meV_per_atom": 9, "magnetic_order": "none"}, "notes_on_the_results": {"notes": ["The values leave out spin–orbit coupling, which takes the crystal's gap from 1.18 to 0.93 eV, and can move both band edges.", "Another cut of this face gives 0.38 J/m²."]}, "run_times": {"this_property": ["The learned potential PET-OMat, first guess at the structure, which DFT may not use (16 atoms): 12 s on 4 vCPUs (Intel Xeon).", "The learned potential PET-OMat, screening and relaxations of candidate slabs, 4 runs (at most 128 atoms): from 53 s (1 face) to 5.5 min (13 faces) on 16 vCPUs (AMD EPYC), summing to 9.1 min.", "r²SCAN+rVV10 relaxation in a fixed cell, 2 runs (32 atoms, 6 k-points, cell with vacuum): 76 s (5 steps) and 1.9 min (6 steps) on 4 vCPUs (Intel Xeon 6975P-C).", "r²SCAN+rVV10 relaxation in a fixed cell (32 atoms, 9 k-points, cell with vacuum, 4 steps): 43 s on 16 vCPUs (Intel Xeon).", "r²SCAN+rVV10 single point, 3 runs (32 atoms, cell with vacuum): from 15 s (9 k-points) to 19 s (6 k-points) on 16 vCPUs, summing to 50 s.", "r²SCAN+rVV10 single point, 3 runs (16 atoms): from 22 s (3×3×3 k-mesh) to 33 s (30 k-points) on 4 vCPUs (Intel Xeon), summing to 88 s.", "r²SCAN+rVV10 relaxation in a fixed cell, 7 runs (cell with vacuum): from 31 s (32 atoms, 6 k-points, 6 steps) to 59 s (48 atoms, 6 k-points, 5 steps) on 16 vCPUs (AMD EPYC), summing to 5.6 min.", "r²SCAN+rVV10 single point, 9 runs (cell with vacuum): from 14 s (32 atoms, 4 k-points) to 39 s (48 atoms, 9 k-points) on 16 vCPUs (AMD EPYC), summing to 4.0 min.", "r²SCAN+rVV10 single point, 4 runs (32 atoms, 4 k-points, cell with vacuum): 29 to 57 s each on 4 vCPUs (AMD EPYC), summing to 3.0 min.", "r²SCAN+rVV10 single point with band energies, 5 runs (48 atoms, cell with vacuum): from 74 s (9 k-points, bands at 16 k-points) to 1.7 min (9 k-points, bands at 20 k-points) on 16 vCPUs (AMD EPYC), summing to 6.9 min.", "r²SCAN+rVV10 single point with band energies, 2 runs (16 atoms, bands at 1 k-point): 15 s (3×3×3 k-mesh) and 18 s (36 k-points) on 4 vCPUs (AMD EPYC).", "HSE06 single point with band energies (16 atoms, 36 k-points, bands at 2 k-points): 33 s on 32 vCPUs (AMD EPYC).", "HSE06 single point, 5 runs (32 atoms, 4 k-points, cell with vacuum): 60 to 87 s each on 16 vCPUs (AMD EPYC), summing to 6.1 min.", "Together these used 9.7 vCPU-hours.", "These runs were for 5 cuts of its faces together."]}}